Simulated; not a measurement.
{"formula": "MoSCl", "space_group": "F-43m", "property": "Bader charges", "method": {"name": "r²SCAN, with Bader's analysis of the density", "program": "our DFT code", "known_error": "In our tests on over 100 crystals, our DFT code's and VASP's mean charges of an element differed by 0.01 e in the median, and by about 0.3 e at most, in perchlorates, where our DFT code's match a calculation with all the electrons."}, "notes": ["A Bader charge is not an oxidation state: in a salt it's usually smaller, and in an alloy it also counts how the atoms share the space.", "Our own script averages the atoms' charges, and gives any maximum of the density on a bond between two like atoms of a non-metal or metalloid to those atoms."], "values": {"mean_charges_e": {"Mo": 1.28, "S": -0.67, "Cl": -0.61}, "mean_basin_volumes_Å3": {"Mo": 13.1, "S": 21.4, "Cl": 23.6}}, "structure": {"cell": {"a": 9.759}, "sites": [["Mo", "16e", 0.1005, 0.1005, 0.1005], ["S", "16e", 0.8662, 0.8662, 0.8662], ["Cl", "16e", 0.3684, 0.3684, 0.3684]], "relaxed_in": "r²SCAN", "starting_structure": "a calculated one from the Materials Project"}, "ground_state": {"method": "r²SCAN", "program": "our DFT code", "energy_above_hull_meV_per_atom": 0, "magnetic_order": "none"}, "notes_on_the_results": {"notes": ["The remaining notes are on the crystal's structure and ground state.", "At its size, the gap in r²SCAN is typically 20 to 40% too narrow, by our tests, and can be under half the real one."]}, "run_times": {"this_property": ["Our DFT code, r²SCAN single point with Bader charges (12 atoms, 6×6×6 k-mesh): 28 s on 4 vCPUs (Intel Xeon)."]}}